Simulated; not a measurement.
{"material": "rutile TiO₂ with 2 Ga for Ti and 1 O vacancy in 8 formula units, in the lowest arrangement found, as a (110) film at +2% biaxial strain", "wanted": "its permittivity, soft modes and gap, as a capacitor's dielectric", "series": ["rutile TiO₂ with 2 M for Ti and 1 O vacancy in 8 formula units, in the lowest arrangement found, as a (110) film at +2% biaxial strain: M changes", "rutile TiO₂ with 2 Ga for Ti and 1 O vacancy in 8 formula units, in the lowest arrangement found, as a (110) film under biaxial strain: the strain changes", "rutile TiO₂ with 2 Ga for Ti and 1 O vacancy in 8 formula units, in the lowest arrangement found, as a (hkl) film at +2% biaxial strain: the film's plane changes"], "method": "Plane-wave PAW DFT in VASP 6.6.1 (a patched build, r10), at 0 K and without spin, in a neutral periodic cell, Ti₆Ga₂O₁₅. It has a cutoff of 600 eV, mostly the GW potentials, a correction for Pulay stress, and 16 k-points, moved a quarter of a step off Γ. The learned potential PET-MAD relaxed all 16 distinct arrangements of the added and missing atoms, and the film keeps the stress-free cell's. It then searched for distortions from 33 shaken starts, and PBEsol relaxed its lowest 2 minima and went on from the lowest. The arrangements had two searches, of which the second and longer favoured symmetric ones, and replaced the first only if PBEsol put it 3 meV per formula unit lower. As the cell repeats, its added Ga atoms form endless rows of sites under 4.7 Å apart. Each functional relaxed the atoms and the lattice itself, and went on downhill wherever a vibration at Γ was unstable, alone or with a strain, whose stiffness was taken from the learned potential. So only distortions with this cell's period were tried. The film is a bulk cell with no surfaces, which can stretch and shear out of its plane. Its strain is counted from the stress-free cell's lattice in the same functional, with the shear that its dopants' order gives it, and is positive in tension. Force constants are by central differences: along all 66 directions in PBEsol, and along the soft and polar ones (11 in r²SCAN+rVV10 and 12 in the LDA) in the others, with PBEsol's between the rest. Optical permittivities and Born charges are by perturbation theory, which VASP doesn't have for meta-GGAs. So each permittivity that is labelled r²SCAN+rVV10 has that functional's structure and forces, but PBEsol's optical part and Born charges on that structure. For fields of 1 MV/cm, the atoms are relaxed at fixed strain under the field's forces on their zero-field Born charges, with the symmetry that the field leaves. Gaps are on a finer mesh through Γ. A hybrid's is for the r²SCAN+rVV10 structure, as PBEsol's gap there plus the hybrid's change from it on a coarse mesh. The dielectric-dependent hybrid is PBE0 with its share of exact exchange set to 1 over PBEsol's mean optical permittivity there. In r²SCAN+rVV10 the force on an atom of Ga has a numerical ripple as it crosses the real-space grid. That was measured by sliding the whole crystal rigidly, at one k-point, and taken off the force constants, though some of it remains in the structure and in the values in a field. ", "definitions": "Permittivities are relative and at fixed strain, for one domain with classical ions at 0 K, and have no part from moving walls, hopping defects or carriers. a, b and c are the conventional axes of the ideal rutile structure, as this cell deforms them. Where it shears them, values along a, b and c are along the three perpendicular directions that lie nearest to them. A mean is a third of the trace. A numerical range is for every force constant being 0.1 eV/Å² stiffer or softer, and a permittivity is given as over a value where a direction that carries a dipole is too flat to resolve. The permittivity between two fields is the change in electric displacement over the change in field, each applied to the relaxed cell. An axis's soft mode is the lowest transverse vibration that gives at least a tenth of the ions' permittivity along it, or else the one that gives most. Where several give about a tenth, a slight change in the forces can change which that is. Even with no strain, a film's plane can split equal vibrations, and so their share. A negative frequency is an imaginary one. A polar distortion is one that allows a polarisation which the ions on their ideal sites wouldn't, and may be only a dopant's off-centring. Shifts are from the nearest ideal sites, less the anions' mean shift. Their polarisation has no part from the electrons, and includes that of the atoms that move around a dopant or vacancy, which isn't ferroelectricity. Space groups hold within 0.012 Å, and coordinations are Hoppe's effective ones. A cell's framework is the bonds of the cations on Ti's sites, up to 1.3 times each one's mean length. The cell counts as its phase while it keeps most of the ideal framework's bonds, gains few others, and keeps roughly its shape, so it may be tilted, distorted, or rebuilt around a dopant.", "known_errors": ["Against measurements, where the first method is judged by marks that were set beforehand. In these checks alone, a cell with any polar distortion counts as having a 1/ε of 0, since none of the measured crystals is ferroelectric.", "1/ε of rutile, anatase, SnO₂ and GeO₂ at room temperature, in r²SCAN+rVV10, PBEsol and the LDA: 7 values are off by a mean 27%, 31% and 21%, or with signs −23%, −31% and −19% (mark 20%). That misses.", "1/ε of rutile, titanates and BaZrO₃ under 50 K, in r²SCAN+rVV10, PBEsol and the LDA: 6 values are off by a mean 32%, 49% and 31%, or with signs −27%, −49% and −2.7% (mark 20%). That misses.", "1/ε between undoped oxides or their axes, in r²SCAN+rVV10, PBEsol and the LDA: 20 changes are off by 23%, 24% and 26% of their mean size (mark 50%); the sign is right in 20, 20 and 20 of 20 (mark 80%). That passes. Scored again afterwards, with each polar cell's own permittivity: 20 changes are off by 24%, 26% and 26% of their mean size; the sign is right in 20, 19 and 20 of 20.", "1/ε with doping or alloying, in rutile, perovskites and MgO, where Al in rutile has only a sign, in r²SCAN+rVV10, PBEsol and the LDA: 7 changes are off by 132%, 122% and 136% of their mean size (mark 50%); the sign is right in 8, 5 and 7 of 10 (mark 80%). That misses. Scored again afterwards, with each polar cell's own permittivity: 7 changes are off by 62%, 72% and 63% of their mean size; the sign is right in 8, 6 and 7 of 10.", "Anatase's soft mode under strain, with no measurement on strained rutile, in r²SCAN+rVV10, PBEsol and the LDA: 3 changes are off by 113%, 121% and 62% of their mean size (mark 50%); the sign is right in 3, 3 and 3 of 3 (mark 100%). That misses.", "SrTiO₃'s permittivity between ±1 MV/cm at room temperature, from a fit that is probably extrapolated, and which of two directions in rutile a field lowers more, in r²SCAN+rVV10, PBEsol and the LDA: 1 value is off by 39%, 54% and 17%, or with signs 39%, 54% and 17% (mark 30%); the sign is right in 1, 1 and 1 of 1 (mark 100%). That misses.", "Undoped oxides' soft modes at room temperature, in r²SCAN+rVV10, PBEsol and the LDA: 11 values are off by a mean 17%, 27% and 15%, or with signs −14%, −27% and −9% (mark 15%). That misses.", "Lattice constants from rutile to RuO₂, IrO₂ and SnO₂, in r²SCAN+rVV10, PBEsol and the LDA: 6 changes are off by 10%, 17% and 16% of their mean size (mark 20%); the sign is right in 6, 6 and 6 of 6 (mark 100%). That passes.", "Undoped oxides' lattice constants at room temperature, in r²SCAN+rVV10, PBEsol and the LDA: 12 values are off by a mean 0.2%, 0.3% and 1.2%, or with signs −0.2%, −0.3% and −1.2% (mark 0.5%). That passes.", "Undoped oxides' optical permittivity, which for the first method is PBEsol's on its structure, in r²SCAN+rVV10, PBEsol and the LDA: 7 values are off by a mean 15%, 16% and 15%, or with signs 15%, 16% and 15% (mark 10%). That misses.", "Undoped oxides' gaps, mostly optical ones, in HSE06, the dielectric-dependent hybrid, r²SCAN+rVV10, PBEsol and the LDA: 18 values are off by a mean 8%, 6%, 29%, 42% and 40%, or with signs −2.6%, 3.0%, −29%, −42% and −40% (mark 10%); 11 changes are off by 38%, 20%, 38%, 48% and 43% of their mean size (mark 50%); the sign is right in 10, 11, 10, 9 and 10 of 11 (mark 80%). That passes.", "Undoped rutile TiO₂ is much too soft here. Its permittivity in r²SCAN+rVV10 is about 270 along a and 440 along c, against a measured 90 and 167 at room temperature, and 115 and 251 at 4 K (Samara and Peercy). So it probably turns polar too readily with strain or dopants. In PBEsol even the stress-free crystal distorts, by its vibration at (½, ½, ¼), which the real one doesn't.", "A ferroelectric cell's permittivity is that of one frozen domain. So a dopant or strain that makes it more polar can lower it here, and yet raise it at room temperature, by bringing the Curie point nearer. No such permittivity has a check against measurements.", "A finer k-mesh moved a soft mode's force constant by up to 0.1 eV/Å² in rutile, anatase and SrTiO₃, which is about 3% of a permittivity of 100, and 30% of one of 1,000. Equivalent axes can differ by as much. Four cases were repeated whole on finer meshes, which moved their gaps by under 1%.", "In the first 63 repeats in Quantum ESPRESSO, with other potentials, PBEsol's 1/ε differed by a median 3%. Soft crystals differed more: KTaO₃'s permittivity was about 330 here and 2,500 there, and BaO's 109 and 75.", "A doped cell is one arrangement, and not an average over them. So the arrangement, and the cell's shape, can decide the sign of a change, and of a trend with the share.", "The learned potential slightly favours polar forms. Of the first 135 cells that were searched again from another seed, two ended lower, by 1 and 4 meV per formula unit. "], "doubts": ["Some of these results are doubtful; see the notes after them."], "static_permittivity_normal_to_the_film": {"r²SCAN+rVV10": 52.9, "PBEsol": 59.5, "LDA": 51.0}, "static_permittivity_along_a_b_c": {"r²SCAN+rVV10": [57.7, 43.9, 66.6], "PBEsol": [60.9, 44.1, 72.2], "LDA": [57.3, 44.5, 69.6]}, "mean_static_permittivity": {"r²SCAN+rVV10": 56.1, "PBEsol": 59.1, "LDA": 57.1}, "principal_static_permittivities": {"r²SCAN+rVV10": [39.8, 56.8, 71.6], "PBEsol": [38.6, 62.9, 75.7], "LDA": [41.8, 56.2, 73.3]}, "optical_permittivity_along_a_b_c": {"PBEsol on the r²SCAN+rVV10 structure": [5.97, 5.75, 6.88], "PBEsol": [5.88, 5.65, 6.82], "LDA": [6.02, 5.81, 6.95]}, "normal to the film": {"static_permittivity's_numerical_range": {"r²SCAN+rVV10": [51.4, 54.5], "PBEsol": [57.4, 61.9], "LDA": [49.7, 52.5]}, "permittivity_between_fields_of_±1_MV_per_cm": {"r²SCAN+rVV10": 52.3, "PBEsol": 57.9, "LDA": 50.1}, "polarisation_gained_in_each_field_uC_per_cm2": {"r²SCAN+rVV10": [4.4, 4.69], "PBEsol": [4.94, 5.13], "LDA": [4.27, 4.43]}, "energy_stored_in_each_field_J_per_cm3": {"r²SCAN+rVV10": [2.16, 2.35], "PBEsol": [2.42, 2.53], "LDA": [2.09, 2.19]}}, "soft_mode_along_a_b_c_per_cm": {"r²SCAN+rVV10": [87, 106, 87], "PBEsol": [82, 99, 82], "LDA": [87, 197, 87]}, "its_share_of_the_ions'_permittivity": {"r²SCAN+rVV10": [0.14, 0.16, 0.24], "PBEsol": [0.16, 0.16, 0.25], "LDA": [0.1, 0.17, 0.21]}, "the_cell's_lowest_and_highest_optical_vibration_per_cm": {"PBEsol": [82, 817]}, "gap_eV": {"r²SCAN+rVV10": 2.5, "PBEsol": 2.12, "LDA": 2.09, "HSE06": 3.74, "dielectric-dependent hybrid": 3.64}, "dielectric-dependent_hybrid's_share_of_exact_exchange": 0.161, "space_group": {"r²SCAN+rVV10": "P1, with a polar distortion", "PBEsol": "P1, with a polar distortion", "LDA": "P1, with a polar distortion"}, "a_b_c_A": {"r²SCAN+rVV10": [4.602, 4.589, 3.034], "PBEsol": [4.611, 4.603, 3.028], "LDA": [4.568, 4.561, 3.005]}, "angles_deg": {"r²SCAN+rVV10": [89.8, 89.8, 90.1], "PBEsol": [89.8, 89.8, 90.0], "LDA": [89.8, 89.8, 90.0]}, "volume_per_formula_unit_A3": {"r²SCAN+rVV10": 32.03, "PBEsol": 32.13, "LDA": 31.3}, "mean_polar_shift_of_Ti_along_a_b_c_A": {"r²SCAN+rVV10": [-0.002, 0.096, -0.066], "PBEsol": [-0.008, 0.101, -0.07], "LDA": [-0.001, 0.094, -0.066]}, "polarisation_of_the_ions'_shifts_by_formal_charges_uC_per_cm2": {"r²SCAN+rVV10": 14.1, "PBEsol": 15.1, "LDA": 14.1}, "as_a_film": {"normal_along_a_b_c": [0.71, 0.71, 0.0], "mean_stress_in_the_plane_GPa": {"r²SCAN+rVV10": 7.4, "PBEsol": 6.6, "LDA": 7.8}, "energy_over_the_stress-free_cell_meV_per_formula_unit": {"r²SCAN+rVV10": 31.0, "PBEsol": 27.5, "LDA": 32.8}}, "what_explains_them_in_r²SCAN+rVV10": {"by_element": {"Ga": {"mean_bond_A": 1.94, "shortest_bond_A": 1.88, "coordination": 4.9, "largest_shift_A": 0.37, "mean_PBEsol_born_charge_along_a_b_c_e": [3.29, 3.16, 4.02]}, "Ti": {"mean_bond_A": 1.943, "shortest_bond_A": 1.76, "coordination": 5.4, "largest_shift_A": 0.3, "mean_PBEsol_born_charge_along_a_b_c_e": [5.6, 5.34, 6.46]}, "O": {"largest_shift_A": 0.29, "mean_PBEsol_born_charge_along_a_b_c_e": [-2.68, -2.56, -3.12]}}, "framework's_bonds": {"ideal": 45, "lost": 0, "new": 0}, "cations_on_the_sites_beside_each_anion_vacancy": ["Ga Ga Ti"], "valence_edge": {"over_the_mean_potential_at_the_oxygen_cores_eV": 122.65, "elements'_shares": {"O": 0.99}}, "conduction_edge": {"over_the_mean_potential_at_the_oxygen_cores_eV": 125.15, "elements'_shares": {"Ti": 0.9, "O": 0.06}}}, "changes": {"from": "rutile TiO₂ with 2 Ga for Ti and 1 O vacancy in 8 formula units, in the lowest arrangement found, as a (110) film at 0% biaxial strain", "1000 over the static permittivity normal to the film": {"r²SCAN+rVV10": 7.0, "PBEsol": 6.6, "LDA": 7.0, "methods_agree_on_the_sign": "yes"}, "1000 over the mean static permittivity": {"r²SCAN+rVV10": 12.3, "PBEsol": 6.3, "LDA": 7.7, "methods_agree_on_the_sign": "yes"}, "the permittivity between fields of ±1 MV/cm normal to the film": {"r²SCAN+rVV10": -36.1, "PBEsol": -44.1, "LDA": -29.2, "methods_agree_on_the_sign": "yes"}, "the gap, in eV": {"r²SCAN+rVV10": 0.05, "PBEsol": 0.05, "LDA": 0.06, "HSE06": 0.05, "dielectric-dependent hybrid": 0.1, "methods_agree_on_the_sign": "yes"}}, "r²SCAN+rVV10_structure": {"cell_A": [[4.606, 4.58, 0.02], [4.598, -4.598, 0.0], [-4.613, -0.002, -6.077]], "fractional_positions": {"Ga": "0.3839 0.8617 0.7198; 0.9401 0.9996 0.9972", "Ti": "0.1318 0.6080 0.2527; 0.8802 0.3721 0.7723; 0.2657 0.2236 0.4962; 0.6717 0.1473 0.2879; 0.7639 0.7318 0.5027; 0.4938 0.5235 0.9946", "O": "0.3720 0.1784 0.7431; 0.3743 0.5744 0.7514; 0.0559 0.7494 0.4955; 0.4475 0.7436 0.4810; 0.1194 0.3152 0.2395; 0.1208 0.9342 0.2432; 0.1962 0.5016 0.0002; 0.8780 0.0764 0.7583; 0.8759 0.6879 0.7544; 0.5627 0.2517 0.5013; 0.9583 0.2568 0.5099; 0.6278 0.4305 0.2549; 0.6495 0.0056 0.9998; 0.6203 0.8239 0.2432; 0.8051 0.5028 0.0008"}}, "notes_on_the_results": {"doubts": ["The dopants have one of several orientations to the film, the same at every strain. In the stress-free cell, PBEsol's permittivity is 97.8 normal to this plane, and 97.8 to 125 over the planes that are equivalent without dopants or distortions.", "In r²SCAN+rVV10, PBEsol and the LDA the cell is polar, so its permittivity may be a frozen ferroelectric's, and far from that at room temperature."]}, "run_times": ["a search with the learned potential PET-MAD, 2 runs (23 atoms): 56 to 77 s each on 16 vCPUs (AMD EPYC, Intel Xeon).", "a search with the learned potential PET-MAD (23 atoms): 175 s on 32 vCPUs (AMD EPYC).", "PBEsol relaxation in VASP, 11 runs (23 atoms): 170 to 576 s each on 16 vCPUs (AMD EPYC, Intel Xeon).", "PBEsol forces on displaced atoms in VASP, 20 runs (23 atoms): 584 to 1,483 s each on 16 vCPUs (AMD EPYC, Intel Xeon).", "r²SCAN+rVV10 relaxation in VASP, 3 runs (23 atoms): 1,255 to 1,804 s each on 16 vCPUs (AMD EPYC).", "PBEsol permittivity and Born charges by perturbation theory in VASP, 4 runs (23 atoms): 831 to 1,262 s each on 16 vCPUs (AMD EPYC, Intel Xeon).", "r²SCAN+rVV10 forces on displaced atoms in VASP, 15 runs (23 atoms): 464 to 1,240 s each on 16 vCPUs (AMD EPYC, Intel Xeon).", "r²SCAN+rVV10 forces on a crystal that slides across the grid in VASP, 4 runs (23 atoms): 449 to 2,028 s each on 16 vCPUs (AMD EPYC, Intel Xeon).", "r²SCAN+rVV10 relaxation under constant forces in VASP, 6 runs (23 atoms): 1,276 to 1,946 s each on 16 vCPUs (AMD EPYC, Intel Xeon).", "PBEsol relaxation under constant forces in VASP, 4 runs (23 atoms): 226 to 706 s each on 16 vCPUs (AMD EPYC, Intel Xeon).", "LDA relaxation in VASP, 2 runs (23 atoms): 271 to 571 s each on 16 vCPUs (AMD EPYC).", "LDA forces on displaced atoms in VASP, 4 runs (23 atoms): 432 to 1,053 s each on 16 vCPUs (AMD EPYC, Intel Xeon).", "LDA permittivity and Born charges by perturbation theory in VASP, 2 runs (23 atoms): 772 to 921 s each on 16 vCPUs (AMD EPYC, Intel Xeon).", "LDA relaxation under constant forces in VASP, 4 runs (23 atoms): 231 to 398 s each on 16 vCPUs (AMD EPYC).", "r²SCAN+rVV10 levels on a fine mesh in VASP (23 atoms): 705 s on 16 vCPUs (AMD EPYC).", "PBEsol levels on a fine mesh in VASP, 3 runs (23 atoms): 160 to 442 s each on 16 vCPUs (AMD EPYC, Intel Xeon).", "LDA levels on a fine mesh in VASP (23 atoms): 236 s on 16 vCPUs (AMD EPYC).", "HSE06 single point in VASP, 2 runs (23 atoms): 509 to 617 s each on 32 vCPUs (AMD EPYC).", "dielectric-dependent hybrid single point in VASP (23 atoms): 646 s on 32 vCPUs (AMD EPYC)."]}